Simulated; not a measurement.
{"material": "amorphous SiO₂/largely crystalline HfO₂ with an oxide layer of 75% Ga and 25% Nb", "family": "dipole layers between amorphous silica and largely crystalline hafnia", "design": {"dopant": "Nb", "codopant": "Ga", "share": 75}, "added_cations_1e14_per_cm2": {"Ga": 5.44, "Nb": 1.81}, "method": "Learned potentials made this structure. NEP89 quenched the two films, and PET-MAD relaxed them, and then, with every mass set to 25 u, melted the middle of the stack at 5000 K, held it at 3200 K for 4.5 ps, cooled it to 1400 K in 9 ps and then to 100 K, and relaxed it. r²SCAN at 500 eV (PAW, Γ point, dipole correction) then relaxed it for up to 12 steps, towards 0.12 eV/Å. Atoms tagged 0 stayed where the potentials put them, and those tagged 2 moved as one body. The undoped stacks' and crystalline oxides' values were calculated beforehand in the DFT code, with the same PAW files. A threshold shift is the vacuum step of a blank, which is the same stack with a layer of HfO₂, less this stack's.", "check_against_measurements": "This method missed its check: for six elements, differences between mean shifts were 0.32 V off, where 0.25 was allowed and predicting no change gives 0.44. That supports a large change's direction, and not its size. The other quantities are unchecked. No measured shift was compared for Ga. No measured shift was compared for Nb.", "limits": "There is no silicon channel, gate metal or fixed charge, and the layer was put at the interface by hand. The potentials have no explicit long-range electrostatics. PET-MAD's energies favour large dipoles more than r²SCAN's do, so it probably exaggerates differences between layers. The slab's free faces can set its gap. The melt's height is fixed by an assumed volume for each oxide, which the added thickness mostly repeats.", "note": "This is one small glass. Its step scatters from glass to glass by 0.6 to 1.2 V, depending on the layer, so only the mean of many is a prediction. A state's shares are as the DFT code divides it among the atoms, and another division would give other shares.", "zero_of_the_shifts": "The blank only adds HfO₂ to HfO₂, which should shift nothing, yet its vacuum step lies 0.26 ± 0.05 V from that of the stack with no layer, for an unknown cause. So the zero of these shifts is unsure by about that much, and those from the blank were mostly more negative than the measured ones.", "threshold_shift_of_all_cells_V": {"mean": 0.107, "standard_error": 0.062, "cells": 126, "mean_from_the_stack_with_no_layer": 0.369}, "r2SCAN": {"vacuum_step_hafnia_less_silica_eV": -2.49, "slab_gap_eV": 3.373, "highest_filled_state_shares": {"O": 0.95, "Si": 0.03, "Hf": 0.0, "Ga": 0.01, "Nb": 0.0}, "lowest_empty_state_shares": {"O": 0.39, "Si": 0.0, "Hf": 0.09, "Ga": 0.07, "Nb": 0.44}, "threshold_shift_V": 0.105, "largest_force_left_eV_per_angstrom": 0.09, "dopants": {"Ga": {"effective_coordination_number": 3.98, "oxygen_bond_angstrom": 1.86, "share_of_its_oxygens_on_Si": 0.55, "share_of_its_oxygens_on_Hf": 0.45}, "Nb": {"effective_coordination_number": 3.53, "oxygen_bond_angstrom": 1.84, "share_of_its_oxygens_on_Si": 0.25, "share_of_its_oxygens_on_Hf": 0.62}}, "Si_O_Si_bridges": 40, "oxygens_on_one_Si": 16, "O_O_bonds": 0}, "structure_from_the_learned_potentials": {"cell_angstrom": [10.5, 10.5, 29.0], "elements": "O Si Si Si O O O Si O O O Si Si O Si O Si Si Si O Si O O Si O O O Si Si O O O O O Si O O Si O O Si O O O O Si O O Si O O O O Si O Si O O O Si Si O O Si O O O O O O O O Hf O O Hf O O O O Hf O O Hf Hf O Hf O O O Hf O Hf O O O O O Hf O Hf O O O Hf O O Hf O O Hf Hf O O Hf O O O O Hf Hf O O O O Hf O Hf O O Hf O O O Hf O O O Hf O Hf O O Hf Ga O O O O O Ga Nb O O Ga O O Nb O O Ga O Ga O Ga O", "tags": "1110001111100100011011100101100111000101100000110010101100000111001000012121221112122112221111122121211122121111212222112211112222121122222211211111111111111111111111", "positions_angstrom": [[8.287, 9.471, 13.954], [4.089, 4.244, 11.609], [6.398, 7.384, 9.253], [1.159, 3.825, 6.084], [6.919, 7.622, 6.1], [6.469, 1.469, 6.321], [10.1, 3.993, 9.922], [9.493, 2.632, 10.65], [5.403, 0.025, 13.374], [7.781, 10.347, 11.187], [3.772, 9.495, 11.43], [8.874, 3.632, 6.41], [10.361, 4.846, 8.585], [4.115, 2.718, 14.986], [3.841, 4.795, 5.888], [1.033, 4.197, 7.671], [7.846, 0.888, 6.999], [7.232, 0.932, 10.109], [4.609, 9.829, 10.069], [4.77, 3.497, 5.489], [6.386, 6.414, 11.976], [9.949, 1.236, 9.95], [0.124, 8.98, 15.85], [8.081, 8.376, 6.984], [1.217, 0.791, 8.321], [7.553, 5.697, 12.83], [1.856, 8.238, 7.502], [3.725, 7.291, 15.811], [0.442, 0.034, 9.553], [8.982, 2.022, 6.703], [10.392, 9.069, 8.954], [4.888, 3.013, 12.287], [5.466, 8.49, 9.907], [2.555, 8.426, 16.054], [2.26, 1.358, 7.218], [3.602, 4.779, 7.487], [3.718, 9.927, 8.712], [8.856, 5.465, 13.777], [2.317, 4.683, 5.296], [7.848, 2.412, 10.561], [0.832, 1.536, 14.764], [7.567, 8.204, 8.543], [1.594, 2.268, 6.07], [10.159, 4.002, 5.458], [4.715, 6.122, 5.566], [6.066, 3.047, 6.372], [4.963, 5.622, 11.974], [5.584, 0.665, 10.132], [0.318, 7.854, 7.977], [0.245, 6.421, 8.751], [1.133, 10.199, 11.023], [8.157, 9.908, 6.443], [1.413, 3.042, 14.41], [4.162, 3.597, 8.43], [10.164, 2.816, 12.093], [1.599, 9.379, 15.185], [7.372, 3.883, 5.848], [3.384, 2.216, 8.031], [7.768, 0.681, 8.584], [3.17, 9.232, 7.335], [5.41, 7.195, 6.576], [4.076, 4.02, 9.977], [6.926, 6.438, 10.438], [1.529, 0.042, 12.558], [5.585, 6.609, 8.091], [2.811, 0.039, 6.442], [0.281, 0.69, 13.493], [9.612, 7.793, 6.856], [8.996, 4.578, 7.732], [4.389, 8.449, 6.644], [5.712, 3.369, 7.944], [3.163, 5.777, 15.574], [4.142, 10.463, 23.276], [1.689, 5.12, 19.985], [5.614, 10.464, 21.891], [3.187, 10.469, 19.519], [2.849, 8.721, 23.648], [8.134, 6.962, 21.696], [7.307, 8.714, 16.503], [7.01, 8.774, 19.988], [0.443, 1.549, 18.256], [8.137, 3.463, 21.697], [9.559, 8.671, 19.867], [4.142, 3.464, 23.278], [6.726, 5.216, 22.182], [1.695, 6.938, 18.157], [0.353, 5.317, 18.321], [5.609, 6.965, 21.888], [0.043, 1.713, 23.699], [0.042, 8.715, 23.701], [5.714, 5.314, 18.143], [6.885, 1.969, 15.634], [8.202, 3.467, 19.546], [9.684, 7.02, 17.952], [4.621, 0.044, 18.028], [2.888, 10.465, 21.69], [5.29, 8.712, 23.704], [1.75, 8.72, 20.034], [9.394, 3.463, 23.279], [6.857, 6.942, 18.272], [1.475, 5.218, 22.177], [4.2, 5.319, 19.499], [0.622, 4.874, 16.276], [9.451, 5.209, 19.821], [1.479, 1.716, 22.175], [0.358, 6.967, 21.886], [4.244, 1.851, 19.71], [6.729, 1.714, 22.184], [6.2, 4.919, 16.173], [9.528, 1.801, 19.658], [5.92, 8.86, 18.176], [8.362, 6.968, 19.6], [5.614, 3.465, 21.891], [6.915, 5.094, 19.94], [1.478, 8.716, 22.174], [0.363, 10.466, 21.885], [0.04, 5.215, 23.701], [5.287, 5.215, 23.704], [10.373, 1.923, 16.064], [3.039, 3.475, 19.48], [9.392, 6.964, 23.278], [8.14, 10.458, 21.698], [4.289, 8.603, 19.563], [7.054, 1.724, 20.135], [1.734, 1.747, 19.965], [8.44, 10.469, 19.618], [2.886, 3.466, 21.694], [9.396, 10.462, 23.277], [8.1, 5.216, 23.652], [8.103, 1.716, 23.653], [0.452, 8.692, 18.375], [2.846, 5.22, 23.647], [7.053, 0.117, 18.203], [4.051, 3.757, 17.445], [6.727, 8.714, 22.181], [2.882, 6.974, 21.692], [0.361, 3.466, 21.886], [2.85, 1.717, 23.647], [4.139, 6.966, 23.276], [5.29, 1.714, 23.704], [3.064, 7.013, 19.605], [9.761, 10.365, 18.03], [8.1, 8.714, 23.654], [2.507, 4.019, 15.99], [4.344, 1.644, 13.305], [10.312, 5.449, 13.096], [1.877, 0.478, 15.476], [2.563, 4.431, 12.125], [9.35, 3.705, 17.829], [4.579, 7.224, 17.236], [0.888, 4.034, 12.662], [5.688, 3.141, 16.08], [8.804, 6.775, 14.815], [2.697, 1.117, 12.764], [4.472, 8.849, 13.002], [4.458, 7.835, 14.495], [6.172, 8.002, 12.494], [8.726, 8.509, 15.418], [1.641, 3.338, 17.932], [1.732, 10.433, 18.142], [9.664, 3.687, 16.006], [1.843, 9.2, 13.555], [7.018, 9.784, 12.686], [6.446, 3.191, 18.122], [5.798, 1.45, 18.734], [8.608, 4.136, 14.668]]}, "structure_after_r2SCAN": {"cell_angstrom": [10.5, 10.5, 29.0], "elements": "O Si Si Si O O O Si O O O Si Si O Si O Si Si Si O Si O O Si O O O Si Si O O O O O Si O O Si O O Si O O O O Si O O Si O O O O Si O Si O O O Si Si O O Si O O O O O O O O Hf O O Hf O O O O Hf O O Hf Hf O Hf O O O Hf O Hf O O O O O Hf O Hf O O O Hf O O Hf O O Hf Hf O O Hf O O O O Hf Hf O O O O Hf O Hf O O Hf O O O Hf O O O Hf O Hf O O Hf Ga O O O O O Ga Nb O O Ga O O Nb O O Ga O Ga O Ga O", "tags": "1110001111100100011011100101100111000101100000110010101100000111001000012121221112122112221111122121211122121111212222112211112222121122222211211111111111111111111111", "positions_angstrom": [[8.395, 9.439, 13.841], [4.157, 4.23, 11.588], [6.397, 7.385, 9.235], [1.159, 3.825, 6.084], [6.919, 7.622, 6.1], [6.469, 1.469, 6.321], [10.133, 3.954, 9.917], [9.504, 2.591, 10.644], [5.449, -0.066, 13.322], [7.798, 10.314, 11.135], [3.776, 9.457, 11.418], [8.874, 3.632, 6.41], [10.361, 4.846, 8.585], [4.144, 2.573, 14.833], [3.841, 4.795, 5.888], [1.033, 4.197, 7.671], [7.846, 0.888, 6.999], [7.234, 0.92, 10.098], [4.614, 9.82, 10.052], [4.77, 3.497, 5.489], [6.423, 6.388, 11.915], [9.981, 1.178, 10.009], [0.266, 8.866, 15.623], [8.081, 8.376, 6.984], [1.217, 0.791, 8.321], [7.612, 5.663, 12.706], [1.856, 8.238, 7.502], [3.726, 7.126, 15.628], [0.464, 0.008, 9.517], [8.982, 2.022, 6.703], [10.392, 9.069, 8.954], [5.006, 3.022, 12.249], [5.477, 8.486, 9.912], [2.678, 8.36, 15.909], [2.26, 1.358, 7.218], [3.602, 4.779, 7.487], [3.718, 9.927, 8.712], [8.935, 5.443, 13.604], [2.317, 4.683, 5.296], [7.863, 2.392, 10.552], [0.908, 1.375, 14.466], [7.567, 8.204, 8.543], [1.594, 2.268, 6.07], [10.159, 4.002, 5.458], [4.715, 6.122, 5.566], [6.066, 3.047, 6.372], [4.991, 5.622, 11.958], [5.581, 0.66, 10.15], [0.318, 7.854, 7.977], [0.245, 6.421, 8.751], [1.311, 10.081, 10.848], [8.157, 9.908, 6.443], [1.448, 2.904, 14.195], [4.162, 3.597, 8.43], [10.16, 2.769, 12.1], [1.743, 9.302, 15.009], [7.372, 3.883, 5.848], [3.384, 2.216, 8.031], [7.768, 0.681, 8.584], [3.17, 9.232, 7.335], [5.41, 7.195, 6.576], [4.088, 4.015, 9.97], [6.933, 6.405, 10.378], [1.806, -0.107, 12.338], [5.585, 6.609, 8.091], [2.811, 0.039, 6.442], [0.465, 0.453, 13.218], [9.612, 7.793, 6.856], [8.996, 4.578, 7.732], [4.389, 8.449, 6.644], [5.712, 3.369, 7.944], [3.117, 5.671, 15.287], [4.119, 10.319, 22.902], [1.644, 4.952, 19.588], [5.591, 10.32, 21.517], [3.141, 10.35, 19.162], [2.826, 8.576, 23.274], [8.111, 6.818, 21.322], [7.272, 8.553, 16.246], [6.993, 8.655, 19.631], [0.38, 1.44, 17.918], [8.114, 3.319, 21.324], [9.54, 8.535, 19.501], [4.119, 3.319, 22.904], [6.703, 5.072, 21.808], [1.664, 6.807, 17.81], [0.332, 5.216, 17.951], [5.586, 6.82, 21.514], [0.02, 1.569, 23.325], [0.019, 8.57, 23.327], [5.657, 5.162, 17.856], [6.994, 2.004, 15.021], [8.207, 3.293, 19.19], [9.645, 6.908, 17.571], [4.575, -0.088, 17.674], [2.866, 10.32, 21.316], [5.267, 8.568, 23.33], [1.744, 8.579, 19.667], [9.371, 3.319, 22.905], [6.796, 6.807, 17.983], [1.452, 5.074, 21.803], [4.189, 5.182, 19.284], [0.65, 4.714, 15.986], [9.399, 5.068, 19.411], [1.456, 1.571, 21.801], [0.335, 6.822, 21.512], [4.221, 1.725, 19.359], [6.706, 1.569, 21.81], [6.186, 4.859, 15.869], [9.5, 1.616, 19.373], [5.895, 8.734, 17.857], [8.344, 6.839, 19.226], [5.591, 3.32, 21.518], [6.892, 4.889, 19.576], [1.455, 8.572, 21.8], [0.34, 10.321, 21.511], [0.018, 5.071, 23.327], [5.264, 5.071, 23.33], [10.342, 1.692, 15.696], [3.026, 3.348, 19.124], [9.369, 6.82, 22.904], [8.117, 10.313, 21.324], [4.269, 8.511, 19.254], [7.013, 1.589, 19.768], [1.7, 1.61, 19.622], [8.413, 10.322, 19.25], [2.864, 3.322, 21.32], [9.374, 10.317, 22.904], [8.077, 5.072, 23.278], [8.08, 1.572, 23.279], [0.454, 8.575, 18.019], [2.824, 5.076, 23.274], [7.012, -0.008, 17.845], [4.073, 3.758, 17.203], [6.704, 8.57, 21.808], [2.859, 6.829, 21.318], [0.338, 3.322, 21.512], [2.827, 1.572, 23.273], [4.116, 6.821, 22.903], [5.268, 1.569, 23.33], [3.09, 6.893, 19.212], [9.7, 10.224, 17.645], [8.077, 8.569, 23.28], [2.583, 3.86, 15.714], [4.468, 1.563, 13.139], [10.381, 5.435, 12.909], [1.988, 0.406, 15.256], [2.638, 4.389, 12.125], [9.468, 3.391, 17.532], [4.464, 6.974, 17.114], [0.93, 3.999, 12.512], [5.822, 3.048, 15.73], [8.916, 6.761, 14.616], [2.816, 1.117, 12.566], [4.506, 8.762, 12.97], [4.603, 7.696, 14.428], [6.23, 7.968, 12.438], [8.798, 8.454, 15.284], [1.712, 3.077, 17.53], [1.677, 10.312, 17.809], [9.759, 3.476, 15.674], [2.156, 9.094, 13.406], [7.064, 9.718, 12.624], [6.48, 2.981, 17.706], [5.752, 1.299, 18.377], [8.654, 4.126, 14.484]]}, "run_times": ["melt and quench of 2 cells with the learned potential PET-MAD, 64 runs (166 atoms): 2,062 to 4,913 s each on 4 vCPUs (AMD EPYC, Intel Xeon).", "r²SCAN relaxation, 128 runs (166 atoms): 105 to 1,262 s each on 16 vCPUs (AMD EPYC, Intel Xeon).", "HSE06 single point, 4 runs (166 atoms): 441 to 734 s each on 16 vCPUs (AMD EPYC)."]}